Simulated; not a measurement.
{"formula": "Ga", "space_group": "C2/m", "property": "Bader charges", "method": {"name": "r²SCAN, with Bader's analysis of the density", "program": "our DFT code", "known_error": "In our tests on over 100 crystals, our DFT code's and VASP's mean charges of an element differed by 0.01 e in the median, and by about 0.3 e at most, in perchlorates, where our DFT code's match a calculation with all the electrons."}, "notes": ["A Bader charge is not an oxidation state: in a salt it's usually smaller, and in an alloy it also counts how the atoms share the space.", "Our own script averages the atoms' charges, and gives any maximum of the density on a bond between two like atoms of a non-metal or metalloid to those atoms.", "Electrons between the atoms, as in an electride, count as an atom's unless the density has a maximum there."], "caution": "The crystal's structure or ground state is in some doubt; see the notes after the results.", "values": {"mean_charges_e": {"Ga": 0.0}, "mean_basin_volumes_Å3": {"Ga": 18.1}}, "structure": {"cell": {"a": 7.871, "b": 2.774, "c": 5.376, "beta": 112.2}, "sites": [["Ga", "2a", 0, 0, 0], ["Ga", "4i", 0.1792, 0, 0.6614]], "relaxed_in": "r²SCAN", "starting_structure": "a calculated one from the Alexandria database"}, "ground_state": {"method": "r²SCAN", "program": "our DFT code", "energy_above_hull_meV_per_atom": 87, "magnetic_order": "none"}, "notes_on_the_results": {"notes": ["The remaining notes are on the crystal's structure and ground state.", "The crystal's relaxation began in space group P-1 with 3 atoms in the primitive cell, and ended within 0.03 Å of the higher symmetry of space group C2/m.", "Another structure of this formula, a measured one (COD 9008085) in space group Cmce, lies 86 meV per atom below the crystal."]}, "run_times": {"this_property": ["Our DFT code, r²SCAN single point with Bader charges (3 atoms, 4,224 k-points): 15 s on 16 vCPUs (AMD EPYC)."]}}